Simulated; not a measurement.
{"formula": "TlS", "space_group": "I4/mcm", "property": "relaxed structure and ground state", "method": {"name": "revPBE", "program": "dft", "in_general": "The crystal is relaxed with density functional theory in a plane-wave PAW code, using revPBE, a GGA functional, with spin. DFT starts from a learned potential's guess (PET-MAD or PET-OMat) where that lies near the starting structure, and from the starting structure too where the guess goes far. A few collinear magnetic orders are tried wherever a moment survives, and the relaxation keeps the starting symmetry unless such an order lowers it. All this is at 0 K, for perfectly ordered crystals, without zero-point energy, spin–orbit coupling, a Hubbard U or long-range dispersion forces.", "caveats": ["Spin–orbit coupling, which is left out, may narrow this gap. In our tests on 202 insulators with thallium, pooled over methods from PBE and r²SCAN to hybrids and G₀W₀, it took 0.15 eV off the gap in the median, and up to 1.0."]}, "values": {"volume_Å3_per_atom": 29.77, "density_g_per_cm3": 6.59, "formation_energy_eV_per_atom": -0.183, "band_gap_eV": 1.02, "least_direct_gap_eV": 1.22, "magnetic_order": "none"}, "structure": {"cell": {"a": 8.211, "c": 7.064}, "sites": [["Tl", "4a", 0, 0, 0.25], ["Tl", "4b", 0, 0.5, 0.25], ["S", "8h", 0.1656, 0.6656, 0]], "relaxed_in": "revPBE", "starting_structure": "a measured one from the Crystallography Open Database", "before_relaxation": {"space_group": "I4/mcm", "cell": {"a": 7.786, "c": 6.8}, "sites": [["Tl", "4a", 0, 0, 0.25], ["Tl", "4b", 0, 0.5, 0.25], ["S", "8h", 0.179, 0.679, 0]]}}, "measured": ["Measured at an unlisted temperature: a = 7.786 Å and c = 6.800 Å (Hahn and Klingler, Zeitschrift für anorganische und allgemeine Chemie 260, 110, 1949; COD 1538054). The relaxed volume is 15.5% larger. In the measured cell, the relaxed fractional coordinates put every atom within 0.15 Å of its measured place."], "notes_on_the_results": {"notes": ["Relaxed TlS: space group I4/mcm, 8 atoms in the primitive cell, 29.77 Å³ per atom, 6.59 g/cm³", "Neighbours: Tl1 has 2 Tl at 3.53 Å (180° apart). Tl2 has 4 S at 2.61 Å [TlS₄ tetrahedron, angles 95 to 117°]. S has 2 Tl at 2.61 Å (85° apart).", "The strongest bonds, judged by their lengths, form chains, and the shortest contact between those is Tl–S at 3.54 Å.", "Formation energy: −0.183 eV per atom, from hcp Tl (space group P6_3/mmc) and orthorhombic S₈ (space group Fddd).", "Magnetism: no moments survive from a start with parallel spins.", "Band gap (revPBE): 1.02 eV, indirect, from the zone-boundary point k = (1, 0, 0) to a point near k = (0.5, 0.5, 0.26). The least direct gap is 1.22 eV, at the zone-boundary point k = (1, 0, 0). Spin–orbit coupling, which is left out, may narrow this gap. In our tests on 202 insulators with thallium, pooled over methods from PBE and r²SCAN to hybrids and G₀W₀, it took 0.15 eV off the gap in the median, and up to 1.0. Here k is in the reciprocal axes of the conventional cell."]}, "run_times": {"this_calculation": ["revPBE single point (8 atoms, 45 k-points, spin-polarised): 11 s on 4 vCPUs (Intel Xeon).", "revPBE relaxation, 2 runs (8 atoms): 17 s (192 k-points, 2 steps) and 47 s (45 k-points, 9 steps) on 4 vCPUs (Intel Xeon).", "revPBE single point with band energies, 2 runs (8 atoms, 45 k-points): 4 s (bands at 9 k-points) and 12 s (bands at 35 k-points) on 4 vCPUs (Intel Xeon).", "Together these used 6.1 vCPU-minutes."]}}